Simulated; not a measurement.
{"title": "First ligand exchange, on amorphous SiO₂ with 4.1 OH per nm²: AlMe₃ monomer binds at O–H and loses Me as CH₄", "sort": "first ligand exchange", "process": "Steps of this sort occur in a precursor's half-cycle of atomic layer deposition. These molecules and this surface are one of many combinations that were calculated for comparison, and need not be a working process.", "equation": "O–H* + AlMe₃ → O–AlMe₂* + CH₄", "notation": "A star marks what is bound to the surface. Me is methyl. AlMe₃ arrives as a monomer. Such compounds can form dimers or chains, and the energies leave out what it takes to part those.", "surface": "amorphous SiO₂ with 4.1 OH per nm²", "molecules": ["AlMe₃, trimethylaluminium (TMA)", "CH₄, methane"], "series": [{"series": "on several surfaces: AlMe₃ monomer binds at X–H and loses Me as CH₄", "what_changes": "the surface", "here": "amorphous SiO₂ with 4.1 OH per nm²"}, {"series": "on amorphous SiO₂ with 4.1 OH per nm²: MMe₃ binds at O–H and loses Me as CH₄", "what_changes": "the central atom M", "here": "Al (monomer)"}, {"series": "on amorphous SiO₂ with 4.1 OH per nm²: AlL₃ binds at O–H and loses L as HL", "what_changes": "the ligand L", "here": "Me (monomer)"}, {"series": "on amorphous SiO₂ with 4.1 OH per nm²: a precursor of Al binds at O–H and loses Me as CH₄", "what_changes": "the rest of the precursor", "here": "AlMe₃ monomer"}, {"series": "on amorphous SiO₂ with 4.1 OH per nm²: AlMe₃ monomer loses one Me after another, the first as it arrives from the gas", "what_changes": "the number of ligands already lost", "here": 0}], "method": {"slab": "The slab was cut from a glass that the learned potential PET-MAD-S 1.6 quenched from the melt, and that r²SCAN+rVV10 relaxed to zero stress. Its lower part is held, and the cut bonds there are capped with H or OH. That potential chose which silanols to condense, and annealed the top, and r²SCAN+rVV10 then chose among several forms. This is one patch of 1.5 nm² of one glass, whose sites differ from each other and from other patches'. It has strained small rings, and hollows about 5 Å deep. For this record DFT relaxed all but the 34 held atoms of the slab's 101 (Si₂₉H₁₂O₆₀), in a periodic cell of 12.05 by 12.04 Å at 91° (1.45 nm²) that is 27.5 Å high. Any DFT that went into making the slab beforehand, as for its lattice constants, was done in our DFT code, another plane-wave PAW code.", "dft": "Plane-wave PAW DFT in VASP 6.6.1, with a cutoff of 500 eV, the Γ point alone, Gaussian smearing of 0.01 eV and a dipole correction. Each gas is one molecule in a box, at the same cutoff. The PAW datasets are VASP's Al, C_GW_new, H_GW, O_GW_new and Si, whose projectors are applied in real space on slabs. Structures were converged on r²SCAN+rVV10's own forces, to 0.03 eV/Å unless a doubt says otherwise, by our optimiser, in which a learned potential only chooses the next point. Each energy is then a single point from a fresh start, with its total moment held at a whole number. Where a closed shell on a slab had orbitals that polarise easily, or a narrow gap, a start with opposed moments was tried too, and a triplet if that won, if the gap was narrow or, in r²SCAN+rVV10, if one atom had filled and empty levels close together. A molecule with a small gap was tried at other total moments. Other methods began from r²SCAN+rVV10's moments, and on a slab kept an open shell's total. The lowest state is given, and that search can miss a lower one. The values in HSE06-D3(BJ), rev-vdW-DF2 and RPBE are such single points on r²SCAN+rVV10's structures, and not those methods' own minima or saddles. RPBE has no dispersion term, so can put a state that dispersion binds, as it does a large adsorbed molecule, far too high. Short launches in RPBE start each run, seed its spins, and print the charges of r²SCAN+rVV10's orbitals, which they then hold still. Their energies and forces, of which VASP can warn, aren't used.", "search": "Paths were searched with the potential PET-MAD (PET-MAD-S 1.6, learned from r²SCAN without spin), with D3(BJ) added. From 24 choices of reacting atoms it relaxed 212 poses with the bonds half made, tried to climb from 32 of them to saddles, and drove the bonds from 20 other starts, and found 49 paths, repeats included. The choices were of these sorts: at an OH bonded to one Si, with that group's own hydrogen; at an OH bonded to one Si, with the proton of a neighbour, an OH bonded to one Si; at an OH bonded to one Si, with that group's own hydrogen, from a start that also touches an OH bonded to one Si. A second learned potential made 192 further searches for saddles and relaxed 200 poses of the adsorbed gas. 9 of the lowest paths were then tried in DFT. The record gives one that runs downhill from the gas if there is one, and otherwise the lowest, preferring those without side reactions. Each saddle has a negative curvature in DFT, and was followed down on both sides. A lower path, or another reaction altogether, may exist. Any barrier between the gas and the path's start wasn't searched for in DFT.", "clusters": "A value “on a cluster” is the slab's in HSE06-D3(BJ), plus the named method's less HSE06-D3(BJ)'s on C3H17AlO5Si2, which is cut from each structure around the reacting atoms, with H on its 5 cut bonds. A gas is its own cluster. Those runs are PySCF's, all-electron and scalar-relativistic (X2C), with density fitting and no counterpoise correction. The functionals are in x2c-TZVPPall with added diffuse functions, and the VV10 and rVV10 terms are evaluated on densities that were converged without them. CCSD(T) is on restricted Hartree–Fock orbitals in x2c-TZVPPall, with a frozen core, and without the empty natural orbitals that MP2 and HSE06 hardly fill. MP2 adds those orbitals and the step to x2c-QZVPPall with diffuse functions, without extrapolating. Whatever the cluster leaves out, such as most of a molecule's binding by dispersion, stays the hybrid's. As a test of the cut, the change from r²SCAN+rVV10 to HSE06-D3(BJ) in the barrier differs by 0.10 eV between cluster and slab, or 44% of that value. In six other cases, ωB97M-V's values on a cluster lay a mean 0.07 eV (6%) from its values on the whole slab in our DFT code, mostly binding more, and 0.19 eV (25%) for one adsorption.", "zero_point_terms": "They are harmonic, from the vibrations of 18 atoms at and around the reacting bonds, with all the others held. Each is for r²SCAN+rVV10's own states, and needn't suit a method whose value is between others. DFT's are from central differences of 0.03 Å, which soften the turning of an X–H, so that a free H₂'s or HF's reads up to about 200i cm⁻¹. "}, "known_errors": ["This sort of step missed our check against measurements. Against 4 measured apparent activation energies, of silanes with silica's OH and of water with Al–CH₃, with zero-point terms added, r²SCAN+rVV10 was off by 0.27 eV on average (31% of their mean size), and too low in 2. On the same structures the error was 0.26 eV (30%) in HSE06-D3(BJ), 0.28 eV (33%) in rev-vdW-DF2, 0.48 eV (56%) in RPBE. Of 5 differences over 0.3 eV between those cases, r²SCAN+rVV10 had the right sign in 3, and was off by 0.45 eV (55%) on average. One reference was measured in supercritical CO₂, and one is our slope through two measured rates. No barrier of a metal precursor, or on a nitride, was checked. As a rough test of energies, one molecule's ligand exchanges in r²SCAN+rVV10 released this share of a whole cycle's measured heat, which includes the film's condensation: 72% for Al₂O₃. These checks, and any counts of repeated searches, are from calculations in our DFT code, another code. On our DFT code's structures for 81 cases, VASP's barriers and energies differed from that code's by a mean 0.016 eV in r²SCAN+rVV10 (1.4% of their mean size), by 0.009 eV or less in HSE06-D3(BJ) and RPBE (under 1%), and by 0.031 eV in rev-vdW-DF2 (3%). In the 38 quickest of 64 cases that were repeated whole, r²SCAN+rVV10's values differed by a median 0.013 eV (1%). But three of those searches ended with another path or site, and had values up to fourfold, or 1.5 eV, apart.", "In 97 random steps of this kind, searched with one potential, a second search with twice the tries found a path more than 0.1 eV lower, or one with no barrier, in 16, where barriers averaged 0.9 eV. Three slower ones hadn't ended, and neither search can find a mechanism that wasn't among its routes.", "In our DFT code, a finer k-mesh moved barriers and reaction energies by under 0.01 eV on average (under 1%), and by 0.17 eV at most.", "Energies are electronic ones, extrapolated to no smearing, with no zero-point, thermal or entropy terms and no spin–orbit coupling. They hold for this slab and coverage, and the slab's size wasn't varied for this case."], "reacting_bonds": {"site_and_mechanism": "at an OH bonded to one Si, with that group's own hydrogen, from a start that also touches an OH bonded to one Si", "bonds_to_form": ["H97–C107", "Al102–O96"], "bonds_to_break": ["O96–H97", "Al102–C107"], "pairs_that_the_search_drew_together": ["Al102–O94"]}, "outcome": "One saddle was found on the path.", "values": [{"quantity": "barrier", "definition": "The energy of the saddle less that of the adsorbed complex. The path itself starts 0.14 eV above the latter, and no barrier between those two was calculated.", "eV": {"r²SCAN+rVV10": 0.22, "CCSD(T) on a cluster": 0.36, "HSE06-D3(BJ)": 0.21, "rev-vdW-DF2": 0.14, "RPBE": 0.38, "ωB97M-V on a cluster": 0.31}, "agreement": "The slab's 3 methods with dispersion span 0.08 eV, or 36% of r²SCAN+rVV10's value.", "zero_point_term_to_add_eV": {"r²SCAN+rVV10": -0.1}}, {"quantity": "saddle's energy from the gas", "definition": "The energy of the saddle less that of the reactants apart. It's negative where the saddle lies below the gas's level.", "eV": {"r²SCAN+rVV10": -0.94, "CCSD(T) on a cluster": -0.77, "HSE06-D3(BJ)": -0.88, "rev-vdW-DF2": -0.84, "RPBE": 0.14, "ωB97M-V on a cluster": -0.8}, "agreement": "The slab's 3 methods with dispersion agree on the sign, and span 0.10 eV, or 11% of r²SCAN+rVV10's value. RPBE, without dispersion, has the opposite sign to r²SCAN+rVV10.", "zero_point_term_to_add_eV": {"r²SCAN+rVV10": -0.03}}, {"quantity": "reverse barrier", "definition": "The energy of the saddle less that of the path's end.", "eV": {"r²SCAN+rVV10": 1.61, "CCSD(T) on a cluster": 1.83, "HSE06-D3(BJ)": 1.64, "rev-vdW-DF2": 1.59, "RPBE": 1.97, "ωB97M-V on a cluster": 1.78}, "agreement": "The slab's 3 methods with dispersion span 0.05 eV, or 3% of r²SCAN+rVV10's value.", "zero_point_term_to_add_eV": {"r²SCAN+rVV10": -0.12}}, {"quantity": "adsorption energy", "definition": "The energy of the adsorbed complex less that of the reactants apart. It's negative where the gas binds, before it reacts. Only places near the reacting sites were searched.", "eV": {"r²SCAN+rVV10": -1.17, "CCSD(T) on a cluster": -1.13, "HSE06-D3(BJ)": -1.1, "rev-vdW-DF2": -0.98, "RPBE": -0.24, "ωB97M-V on a cluster": -1.11}, "agreement": "The slab's 3 methods with dispersion agree on the sign, and span 0.19 eV, or 16% of r²SCAN+rVV10's value. RPBE, without dispersion, has the same sign as r²SCAN+rVV10.", "zero_point_term_to_add_eV": {"r²SCAN+rVV10": 0.08}}, {"quantity": "reaction energy", "definition": "The energy of the products apart less that of the reactants apart. It's negative where the step releases energy. The surface after was relaxed from this path's end, and may not be in its lowest form.", "eV": {"r²SCAN+rVV10": -2.44, "CCSD(T) on a cluster": -2.5, "HSE06-D3(BJ)": -2.43, "rev-vdW-DF2": -2.35, "RPBE": -2.0, "ωB97M-V on a cluster": -2.46}, "agreement": "The slab's 3 methods with dispersion agree on the sign, and span 0.09 eV, or 4% of r²SCAN+rVV10's value. RPBE, without dispersion, has the same sign as r²SCAN+rVV10.", "zero_point_term_to_add_eV": {"r²SCAN+rVV10": 0.04}}, {"quantity": "reaction energy to the lowest product found", "definition": "The same equation's energy, to the lowest product of a separate search over sites and conformers, which a learned potential proposed and DFT relaxed. No path to that product was calculated. This case's series take this value. Its route or site, before it relaxed: at an OH bonded to one Si, with the proton of a neighbour, an OH bonded to one Si. In it O96 is bonded to H99, Si72 and Al102; O98 is bonded to Si74 and Al102; H99 is bonded to O96; Al102 is bonded to O98, O96, C103 and C111.", "eV": {"r²SCAN+rVV10": -2.75, "HSE06-D3(BJ)": -2.64, "rev-vdW-DF2": -2.55, "RPBE": -2.1}, "agreement": "The slab's 3 methods with dispersion agree on the sign, and span 0.20 eV, or 7% of r²SCAN+rVV10's value. RPBE, without dispersion, has the same sign as r²SCAN+rVV10."}, {"quantity": "reaction energy before anything leaves", "definition": "The energy of the path's end less that of the reactants apart.", "eV": {"r²SCAN+rVV10": -2.56, "CCSD(T) on a cluster": -2.6, "HSE06-D3(BJ)": -2.53, "rev-vdW-DF2": -2.43, "RPBE": -1.83, "ωB97M-V on a cluster": -2.57}, "agreement": "The slab's 3 methods with dispersion agree on the sign, and span 0.13 eV, or 5% of r²SCAN+rVV10's value. RPBE, without dispersion, has the same sign as r²SCAN+rVV10.", "zero_point_term_to_add_eV": {"r²SCAN+rVV10": 0.09}}, {"quantity": "desorption energy of what leaves", "definition": "The energy of the products apart less that of the path's end. It includes the surface's relaxation afterwards, and no barrier to it was searched for.", "eV": {"r²SCAN+rVV10": 0.11, "CCSD(T) on a cluster": 0.1, "HSE06-D3(BJ)": 0.1, "rev-vdW-DF2": 0.08, "RPBE": -0.17, "ωB97M-V on a cluster": 0.11}, "agreement": "The slab's 3 methods with dispersion agree on the sign, and span 0.03 eV, or 27% of r²SCAN+rVV10's value. RPBE, without dispersion, has the opposite sign to r²SCAN+rVV10.", "zero_point_term_to_add_eV": {"r²SCAN+rVV10": -0.06}}], "rate_constants": {"about": "log₁₀ of rates in s⁻¹ over one saddle at one site, by harmonic transition-state theory. Each takes its method's energies, and r²SCAN+rVV10's quantum vibrations of the atoms that the zero-point terms cover, with those under 50 cm⁻¹ raised to that. The spread is that of the methods with dispersion. It isn't the whole error, since tunnelling, other paths, anharmonic motion and the other atoms' entropy are left out. None is given where a barrier is too low for the theory, or from a molecule that the method binds by under 3kT. They haven't been checked against measurements, and aren't rates of growth or etching.", "tables": [{"of": "From the adsorbed complex over the saddle. The molecule can desorb instead, so this doesn't rank gases by how readily they react.", "rates": [{"celsius": 100, "log10_per_second": {"r²SCAN+rVV10": 11.3, "CCSD(T) on a cluster": 9.4, "HSE06-D3(BJ)": 11.4, "rev-vdW-DF2": null, "RPBE": 9.2, "ωB97M-V on a cluster": 10.1}}, {"celsius": 200, "log10_per_second": {"r²SCAN+rVV10": 11.6, "CCSD(T) on a cluster": 10.2, "HSE06-D3(BJ)": 11.7, "rev-vdW-DF2": null, "RPBE": 10.0, "ωB97M-V on a cluster": 10.7}}, {"celsius": 300, "log10_per_second": {"r²SCAN+rVV10": 11.8, "CCSD(T) on a cluster": 10.6, "HSE06-D3(BJ)": 11.9, "rev-vdW-DF2": null, "RPBE": 10.5, "ωB97M-V on a cluster": 11.1}}, {"celsius": 400, "log10_per_second": {"r²SCAN+rVV10": 12.0, "CCSD(T) on a cluster": 11.0, "HSE06-D3(BJ)": 12.1, "rev-vdW-DF2": null, "RPBE": null, "ωB97M-V on a cluster": 11.4}}]}]}, "notes": ["Where two minima follow each other on the path, the saddle between them wasn't located. They can differ in conformation or in bonding.", "HSE06-D3(BJ)'s exact exchange is on VASP's coarser grid (PRECFOCK = Fast). "], "states": {"about": "All of these are r²SCAN+rVV10's, unless a key names another method. An atom's number is its place in the cell, and a bonded neighbour is any atom within about 1.3 times the sum of the covalent radii, which at a saddle can be a mere contact. Energies count from the surface before the step, with any arriving gas far away. An imaginary wavenumber is from DFT's curvature along a direction that the optimiser's model gave, so its size is roughly a lower limit. Stiff vibrations are the harmonic ones above 1300 cm⁻¹, of the atoms around the reacting bonds alone. A slab's gap and edges are those of the whole thin slab at its k-points, surface states and underside included, so they aren't the material's own. Where a molecule has no bound empty level, its LUMO is a state of its box. The dipole is the whole cell's, and is positive where its positive end is on top. Bader's charges are from VASP's smooth valence density, in basins that critic2 found, and in tests lay up to 0.23 e from those of our DFT code (about 6% of Si's, and 10% of H's). ", "in_order": [{"state": "the surface before the step", "is": "a minimum", "lengths_Å": {"O96–H97": 0.97}, "stiff_vibrations_per_cm": [3603, 3622], "bonded_neighbours_Å": {"O94": "H95 0.97, Si72 1.60", "O96": "H97 0.97, Si72 1.63", "H97": "O96 0.97"}, "bader_charges_e": {"O94": -1.5, "O96": -1.48, "H97": 0.69}, "gap_eV": {"r²SCAN+rVV10": 6.2, "HSE06-D3(BJ)": 7.32}, "band_edges_from_the_vacuum_eV": {"r²SCAN+rVV10": {"highest_filled": -8.14, "lowest_empty": -1.94}, "HSE06-D3(BJ)": {"highest_filled": -9.09, "lowest_empty": -1.78}}, "dipole_e_Å": -0.5}, {"state": "the arriving gas", "is": "a molecule of AlC₃H₉", "lengths_Å": {"Al102–C107": 1.95}, "bonded_neighbours_Å": {"Al102": "C107 1.95, C103 1.95, C111 1.95", "C107": "H108 1.09, H109 1.10, H110 1.10, Al102 1.95"}, "bader_charges_e": {"Al102": 2.25, "C107": -0.66}, "homo_lumo_gap_eV": {"r²SCAN+rVV10": 5.73, "HSE06-D3(BJ)": 6.39}}, {"state": "the adsorbed complex", "is": "a minimum off the path, the lowest that was found with the gas whole, which may lie at another site", "energy_eV": -1.17, "lengths_Å": {"Al102–C107": 1.96, "Al102–O98": 1.99, "Al102–Si74": 3.24}, "bonded_neighbours_Å": {"Si74": "O77 1.60, O78 1.62, O98 1.63, O63 1.64", "O98": "H99 1.01, Si74 1.63, Al102 1.99", "Al102": "C107 1.96, C111 1.97, C103 2.00, O98 1.99", "C107": "H108 1.10, H110 1.10, H109 1.10, Al102 1.96"}, "bader_charges_e": {"Si74": 3.24, "O98": -1.57, "Al102": 2.31, "C107": -0.65, "sum over the atoms from the gas": 0.02}, "gap_eV": {"r²SCAN+rVV10": 3.83, "HSE06-D3(BJ)": 4.66}, "dipole_e_Å": -0.9, "other_bonds_since_the_reactants": "O98–Al102 formed"}, {"state": "the path's start", "is": "a minimum", "energy_eV": -1.03, "lengths_Å": {"H97–C107": 1.81, "Al102–O96": 3.11, "O96–H97": 1.01, "Al102–C107": 2.02, "Al102–O94": 2.01}}, {"state": "the saddle", "is": "a saddle", "energy_eV": -0.94, "lengths_Å": {"H97–C107": 1.45, "Al102–O96": 2.98, "O96–H97": 1.19, "Al102–C107": 2.09, "Al102–O94": 1.94}, "angles_deg": {"O96–H97–C107": 170, "Al102–C107–H97": 73, "H97–O96–Al102": 37, "C107–Al102–O96": 60}, "imaginary_wavenumber_per_cm": 780, "bonded_neighbours_Å": {"O94": "H95 0.99, Si72 1.67, Al102 1.94", "O96": "H97 1.19, Si72 1.60", "H97": "O96 1.19", "Al102": "O94 1.94, C111 1.95, C103 1.95, C107 2.09", "C107": "H108 1.09, H109 1.10, H110 1.10, Al102 2.09"}, "bader_charges_e": {"O94": -1.58, "O96": -1.48, "H97": 0.5, "Al102": 2.32, "C107": -0.62}, "gap_eV": {"r²SCAN+rVV10": 4.6, "HSE06-D3(BJ)": 5.43}, "dipole_e_Å": -0.48}, {"state": "intermediate 1", "is": "a minimum", "energy_eV": -1.53, "lengths_Å": {"H97–C107": 1.1, "Al102–O96": 3.26, "O96–H97": 2.22, "Al102–C107": 2.61, "Al102–O94": 1.85}, "bonded_neighbours_Å": {"O94": "H95 0.99, Si72 1.73, Al102 1.85", "O96": "Si72 1.55", "H97": "C107 1.10", "Al102": "O94 1.85, C103 1.93, C111 1.93", "C107": "H108 1.09, H109 1.09, H110 1.09, H97 1.10"}, "bader_charges_e": {"O94": -1.58, "O96": -1.54, "H97": -0.04, "Al102": 2.3, "C107": -0.05}, "gap_eV": {"r²SCAN+rVV10": 5.47, "HSE06-D3(BJ)": 6.33}, "dipole_e_Å": -0.24}, {"state": "the path's end", "is": "a minimum", "energy_eV": -2.56, "lengths_Å": {"H97–C107": 1.09, "Al102–O96": 1.84, "O96–H97": 3.12, "Al102–C107": 3.52, "Al102–O94": 1.97}, "bonded_neighbours_Å": {"O94": "H95 0.99, Si72 1.67, Al102 1.97", "O96": "Si72 1.60, Al102 1.84", "H97": "C107 1.09", "Al102": "O96 1.84, O94 1.97, C111 1.95, C103 1.95, Si72 2.61", "C107": "H109 1.09, H97 1.09, H108 1.09, H110 1.09"}, "bader_charges_e": {"O94": -1.58, "O96": -1.6, "H97": 0.02, "Al102": 2.35, "C107": 0.03}, "gap_eV": {"r²SCAN+rVV10": 4.46, "HSE06-D3(BJ)": 5.28}, "dipole_e_Å": -0.49}, {"state": "the surface after the step", "is": "a minimum", "lengths_Å": {"Al102–O96": 1.84, "Al102–O94": 1.96}, "bonded_neighbours_Å": {"O94": "H95 0.99, Si72 1.68, Al102 1.96", "O96": "Si72 1.60, Al102 1.84", "Al102": "O96 1.84, O94 1.96, C111 1.95, C103 1.95, Si72 2.61"}, "bader_charges_e": {"O94": -1.58, "O96": -1.6, "Al102": 2.35}, "gap_eV": {"r²SCAN+rVV10": 4.48, "HSE06-D3(BJ)": 5.31}, "band_edges_from_the_vacuum_eV": {"r²SCAN+rVV10": {"highest_filled": -6.4, "lowest_empty": -1.92}, "HSE06-D3(BJ)": {"highest_filled": -7.03, "lowest_empty": -1.72}}, "dipole_e_Å": -0.5}, {"state": "the leaving gas", "is": "a molecule of CH₄", "lengths_Å": {"H97–C107": 1.09}, "bonded_neighbours_Å": {"H97": "C107 1.09", "C107": "H110 1.09, H97 1.09, H109 1.09, H108 1.09"}, "bader_charges_e": {"H97": 0.02, "C107": 0.0}, "homo_lumo_gap_eV": {"r²SCAN+rVV10": 9.67, "HSE06-D3(BJ)": 10.15}}]}, "structures": {"about": "Positions in Å of the reacting groups and the atoms that hold them, with the vacuum along +z. The slab is periodic in its plane, so two bonded atoms may be printed a cell apart. The minima and saddles are r²SCAN+rVV10's.", "the path's start": "Si72 8.24 6.58 14.73; O94 7.14 7.63 15.37; H95 7.13 8.60 15.15; O96 8.22 5.34 15.77; H97 7.66 5.55 16.59; Al102 5.71 6.97 16.61; C103 4.74 5.80 15.37; H104 4.35 6.34 14.50; H105 3.87 5.32 15.85; H106 5.36 4.98 14.97; C107 6.72 5.99 18.07; H108 7.49 6.58 18.57; H109 7.05 4.94 18.07; H110 5.87 5.97 18.77; C111 4.96 8.61 17.36; H112 4.67 8.43 18.40; H113 5.68 9.44 17.39; H114 4.07 8.98 16.85", "the saddle": "Si72 8.26 6.52 14.72; O94 7.14 7.60 15.33; H95 7.12 8.57 15.12; O96 8.20 5.33 15.78; H97 7.46 5.59 16.67; Al102 5.73 6.86 16.44; C103 4.76 5.68 15.21; H104 4.34 6.23 14.36; H105 3.92 5.18 15.70; H106 5.40 4.90 14.79; C107 6.72 5.78 17.92; H108 7.22 6.50 18.57; H109 7.17 4.80 18.11; H110 5.70 5.64 18.30; C111 4.98 8.40 17.38; H112 4.38 8.06 18.24; H113 5.75 9.06 17.78; H114 4.31 9.01 16.77", "the path's end": "Si72 8.18 6.40 14.75; O94 7.33 7.74 15.28; H95 7.29 8.70 15.02; O96 7.44 5.42 15.78; H97 6.29 4.06 18.33; Al102 6.32 6.65 16.57; C103 4.48 6.64 15.93; H104 4.11 7.67 15.83; H105 3.79 6.13 16.62; H106 4.36 6.17 14.95; C107 5.27 3.69 18.16; H108 4.58 4.21 18.83; H109 5.25 2.62 18.37; H110 4.98 3.86 17.13; C111 6.83 7.21 18.36; H112 6.30 6.65 19.14; H113 7.90 7.08 18.55; H114 6.60 8.27 18.52"}, "run_times": ["search for the step's paths with the learned potential PET-MAD and D3(BJ) (114 atoms): 3,968 s on 16 vCPUs (AMD EPYC).", "first guesses at the step's saddles with the learned potential PET-MAD and D3(BJ) (114 atoms): 467 s on 16 vCPUs (AMD EPYC).", "searches for saddles and their ends with a learned potential, and not DFT, 3 runs (114 atoms): 40 to 194 s each on one shared H100.", "relaxations with a learned potential, and not DFT, 2 runs (109 to 114 atoms): 57 to 64 s each on one shared H100.", "checks of the proposed structures with the learned potential PET-MAD and D3(BJ), 2 runs (114 atoms): 91 to 370 s each on 8 vCPUs (AMD EPYC).", "search for the lowest product with the learned potential PET-MAD and D3(BJ) (114 atoms): 807 s on 16 vCPUs (AMD EPYC).", "single points of a molecule or a capped cluster in HSE06-D3(BJ), ωB97M-V, r²SCAN+rVV10, in a triple-zeta basis, in PySCF, 4 runs (5 to 23 atoms): 13 to 175 s each on 8 vCPUs (AMD EPYC, Intel Xeon).", "CCSD(T) of a molecule or a capped cluster in a triple-zeta basis, with MP2 in a quadruple-zeta one, in PySCF, 4 runs (15 to 28 atoms): 184 to 4,475 s each on 16 vCPUs (AMD EPYC, Intel Xeon).", "CCSD(T) of a molecule or a capped cluster in a triple-zeta basis, with MP2 in a quadruple-zeta one, in PySCF, 2 runs (5 to 13 atoms): 9 to 125 s each on 8 vCPUs (AMD EPYC).", "single points of a molecule or a capped cluster in HSE06-D3(BJ), ωB97M-V, r²SCAN+rVV10, in a triple-zeta basis, in PySCF, 4 runs (28 atoms): 145 to 230 s each on 16 vCPUs (AMD EPYC).", "CCSD(T) of a molecule or a capped cluster in a triple-zeta basis, with MP2 in a quadruple-zeta one, in PySCF, in which at least one calculation stopped for want of memory, 2 runs (28 atoms): 85 to 106 s each on 16 vCPUs (AMD EPYC, Intel Xeon).", "CCSD(T) of a molecule or a capped cluster in a triple-zeta basis, with MP2 in a quadruple-zeta one, in PySCF, 2 runs (28 atoms): 1,300 to 1,896 s each on 32 vCPUs (AMD EPYC, Intel Xeon)."]}